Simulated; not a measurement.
{"formula": "NbNiAs2", "space_group": "Pnma", "property": "orbital make-up of the electronic states", "method": {"name": "r²SCAN, with Löwdin's projections of the states", "program": "our DFT code", "known_error": "In our tests on 61 crystals, our DFT code and VASP agreed within 0.05 eV on a centre and 1 point on a share nine times in ten, but another choice of orbitals often changes a share by 10 to 60% of itself, and typically moves a centre by 0.1 eV, or by 0.3 for an early metal's d and 0.7 for a metal's p."}, "notes": ["Our DFT code projects the states on free atoms' orbitals, made orthogonal by Löwdin's method, and our own script averages over energy, so counts and shares are approximate.", "A shell's centre is the mean energy of the middle 80% of its filled states, over all its element's atoms, and its marks are the means around their 10% and 90% points. Its count includes its share of the bonds, so a formally empty shell has one too.", "Energies are from the Fermi level, and states are counted down to −12 eV, or −17 for Nb 4d, As 4s and As 4p. A shell may have gaps between its marks, so its centre is a mean and needn't be a level. Weight in a distant band can pull a mark far out, and the centre too.", "Densities of states are of both spins, and are converged to about 5%, except beside narrow peaks and in dips. Those at the Fermi level are averaged over about 0.1 eV, so beside a steep edge they take in its tail.", "The rest of the states lies in shells that aren't named, such as most elements' outer s, or in no orbital, as between the atoms. Most metals' empty p shells aren't projected on, so their neighbours' counts and shares take in part of that weight."], "structure": {"cell": {"a": 5.611, "b": 3.5, "c": 12.578}, "sites": [["Nb", "4c", 0.0074, 0.25, 0.1711], ["Ni", "4c", 0.0191, 0.25, 0.4117], ["As", "4c", 0.1474, 0.25, 0.6907], ["As", "4c", 0.1999, 0.25, 0.9629]], "relaxed_in": "r²SCAN", "starting_structure": "a measured one from the Crystallography Open Database"}, "values": {"filled_shells": {"Nb 4d": {"electrons_per_atom": 4.4, "centre_eV": -3.1, "lower_mark_eV": -8.2, "upper_mark_eV": -0.8}, "Ni 3d": {"electrons_per_atom": 8.8, "centre_eV": -2.42, "lower_mark_eV": -4.3, "upper_mark_eV": -1.1}, "As 4s": {"electrons_per_atom": 1.6, "centre_eV": -12.01, "lower_mark_eV": -13.4, "upper_mark_eV": -8.1}, "As 4p": {"electrons_per_atom": 3.5, "centre_eV": -4.33, "lower_mark_eV": -6.8, "upper_mark_eV": -1.6}}, "states_at_the_fermi_level_per_eV_per_atom": 0.38, "mean_states_per_eV_per_atom_in_ranges_from_the_fermi_level": {"−1.5 to 0 eV": 0.58, "−0.3 to 0 eV": 0.33, "0 to 0.3 eV": 0.36, "0 to 1.5 eV": 0.49}, "shares_at_the_fermi_level_percent": {"Nb 4d": 38, "Ni 3d": 30, "As 4p": 25, "As 4s": 4, "the rest": 4}, "states_at_the_fermi_level_per_eV_per_atom_of_its_element": {"Nb 4d": 0.57, "Ni 3d": 0.45, "As 4s": 0.027, "As 4p": 0.19}}, "ground_state": {"method": "r²SCAN", "program": "our DFT code", "energy_above_hull_meV_per_atom": 0, "magnetic_order": "none"}, "notes_on_the_results": {"notes": ["Within 1.5 eV of the Fermi level the density of states, per eV and atom and averaged over about 0.1 eV, is highest (1.00) at −1.15 eV. It stays above half of that from −1.48 to −0.68 eV. Within 1.5 eV of the Fermi level it is lowest (0.29) at −0.30 eV."]}, "run_times": {"this_property": ["Our DFT code, r²SCAN single point with density of states (16 atoms, 210 k-points, 1,368-point k-mesh for the density of states): 50 s on 16 vCPUs (AMD EPYC)."]}}